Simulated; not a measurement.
{"formula": "Ba2YbPuO6", "space_group": "C2/m", "property": "relaxed structure and formation energy", "method": {"name": "r²SCAN", "program": "dft", "known_error": "On compounds of Pa to Cm in our tests, with or without rVV10, it missed over 50 measured formation enthalpies by 0.07 to 0.08 eV per atom and 147 volumes by 2.2% on average."}, "notes": ["A learned potential took the relaxation's first steps, and DFT finished it. No distortion of lower symmetry was looked for, except any that an order of spins or orbitals brings, so the crystal may be unstable against one.", "The hull is built from a list of measured and predicted phases of these elements, in the same method. Most of those were relaxed by a learned potential and then loosely by DFT, which in a few left the potential's cell as it was.", "In our tests the cohesive energies of Th to Cm missed by up to 1 eV per atom.", "The density takes Pu's mass number as 244.", "A label such as O1 counts that element's sites, in the structure's order.", "The formation energy is relative to bcc Ba, fcc Yb, distorted δ-Pu (not its usual form, antiferromagnetic in r²SCAN, unlike the real metal) and O₂ molecules.", "r²SCAN binds trivalent Yb too weakly, by about 0.6 eV for each Yb atom beyond its usual error, and divalent YbCl₂ by 0.4, in our tests against measurement. It also puts Yb's filled 4f levels too high, which narrows the gap of a compound of divalent Yb or closes it.", "A partly filled 5f shell has several states in r²SCAN, and a calculation can end in one that is up to 0.1 eV per atom above the lowest, with another gap and another ranking of the magnetic orders. An order of the 5f electrons can distort a crystal far more here than it really does: in our tests it strained a cubic one by 3.5%.", "The moments on plutonium are the spins alone, without the orbital moment, which opposes the spin and is usually as large or larger. The real moments on plutonium, and their order, may be quite different, or they may vanish.", "Plutonium has no stable isotope, so this crystal is radioactive.", "Whether the band gap is direct is left open, since the calculated cell, of 20 atoms, is nearly 2 copies of a smaller one, whose bands it folds together. r²SCAN puts the filled 5f levels of plutonium too high and the empty ones too low, so the real gap may be much wider than r²SCAN's, as it was by 1.5 to 2 eV in our tests of three dioxides.", "r²SCAN can choose the wrong magnetic order, or give one to a crystal that really has none."], "caution": "Some of these results are doubtful; see the notes after them.", "values": {"formation_energy_eV_per_atom": -3.269, "energy_above_hull_meV_per_atom": 0, "cohesive_energy_eV_per_atom": 5.91, "band_gap_eV": 0.29, "density_g_per_cm3": 8.19, "volume_Å3_per_atom": 15.97, "magnetic_order": "ferromagnetic", "kind_of_order_is_decided_in_this_method": false, "net_moment_μB_per_formula_unit": 4.0, "dimensions_of_bonding": 3, "is_polar": false, "nearest_neighbours_Å": {"Pu–O": 2.13, "Yb–O": 2.21, "Ba–O": 2.71}, "neighbours": {"Ba": "11 O at 2.71 to 3.27 Å [1 more O at 3.41 Å]", "Yb": "6 O (4 at 2.21 and 2 at 2.23 Å) [YbO₆ octahedron]", "Pu": "6 O (2 at 2.13 and 4 at 2.14 Å) [PuO₆ octahedron]", "O1": "1 Pu at 2.13 Å, 1 Yb at 2.23 Å and 3 Ba (1 at 2.71 and 2 at 3.06 Å)", "O2": "1 Pu at 2.14 Å, 1 Yb at 2.21 Å and 4 Ba (2 at 2.83 to 2.85 and 2 at 3.25 to 3.27 Å)"}, "shortest_distances_of_other_pairs_Å": {"Ba–Pu": 3.72, "Ba–Yb": 3.72}, "lowest_mixture_of_other_formulas": [{"formula": "Ba3PuO6", "space_group": "P2_1/c", "share_of_atoms": 0.5, "formation_energy_eV_per_atom": -3.014, "structure_is_by_analogy": true}, {"formula": "Yb2O3", "space_group": "Ia-3", "share_of_atoms": 0.25, "formation_energy_eV_per_atom": -3.469, "structure_is_from": "the Materials Project"}, {"formula": "BaPuO3", "space_group": "Pnma", "share_of_atoms": 0.25, "formation_energy_eV_per_atom": -3.34, "structure_is_from": "the Materials Project"}], "energy_above_that_mixture_meV_per_atom": -60}, "structure": {"cell": {"a": 10.543, "b": 6.074, "c": 6.126, "beta": 125.48}, "sites": [["Ba", "4i", 0.2497, 0, 0.7456], ["Yb", "2a", 0, 0, 0], ["Pu", "2d", 0, 0.5, 0.5], ["O", "4i", 0.2556, 0, 0.1943], ["O", "8j", 0.0327, 0.253, 0.2875]], "relaxed_in": "r²SCAN", "before_relaxation": {"source": "a guess, made by putting other elements into another crystal's structure, and relaxing or resizing it with learned potentials", "space_group": "Fm-3m", "cell": {"a": 8.613}, "sites": [["Ba", "8c", 0.25, 0.25, 0.25], ["Yb", "4a", 0, 0, 0], ["Pu", "4b", 0.5, 0.5, 0.5], ["O", "24e", 0.2548, 0, 0]]}}, "notes_on_the_results": {"notes": ["The crystal's relaxation began in space group Fm-3m with 10 atoms in the primitive cell, and didn't keep that symmetry.", "Through its 11 O, Ba shares faces with 4 Ba, 3 Yb and 3 Pu, edges with 2 Ba, 1 Yb and 1 Pu, and corners with 10 Ba. Through its 6 O, Yb shares faces with 6 Ba, edges with 2 Ba, and corners with 6 Pu. Through its 6 O, Pu shares faces with 6 Ba, edges with 2 Ba, and corners with 6 Yb.", "Another structure of this formula, one built by analogy with a form of Ba₂NdPuO₆, in space group Fm-3m, lies 47 meV per atom above the crystal.", "The magnetic order is undecided, since the runs disagree on how the lowest states rank.", "Its bands and formation energy have no values with spin–orbit coupling, since the further runs for that didn't find the crystal's magnetic state again. In r²SCAN their gaps are 0.26 eV with it and 0.14 eV without it, on their own k-mesh."]}, "run_times": {"relaxation_and_ground_state": ["The learned potential PET-OMat, first guess at the structure, which DFT may not use (10 atoms): 10 s on 4 vCPUs (AMD EPYC).", "r²SCAN single point, 34 runs: from 11 s (10 atoms, 5×5×5 k-mesh, light settings) to 15 min (20 atoms, 36 k-points, spin-polarised, light settings) on 4 vCPUs (Intel Xeon), summing to 2.5 h.", "r²SCAN single point, 17 runs (spin-polarised): from 31 s (10 atoms, 4×4×4 k-mesh, light settings) to 13 min (20 atoms, 256 k-points) on 16 vCPUs, summing to 71 min.", "r²SCAN relaxation, 19 runs (spin-polarised): from 60 s (10 atoms, 6×6×6 k-mesh, 2 steps) to 74 min (20 atoms, 64 k-points, 27 steps) on 16 vCPUs, summing to 6.9 h.", "r²SCAN relaxation, with its SCF unconverged, 15 runs (spin-polarised): from 43 s (10 atoms, 6×6×6 k-mesh) to 7.0 min (20 atoms, 108 k-points) on 16 vCPUs, summing to 40 min.", "r²SCAN single point with band energies, 5 runs (20 atoms, spin-polarised): from 5.2 min (32 k-points, bands at 16 k-points) to 13 min (108 k-points, bands at 140 k-points) on 16 vCPUs, summing to 47 min.", "r²SCAN+SOC single point with band energies, 2 runs (20 atoms, 32 k-points): 50 min (with a search for the band edges over many further k-points) and 69 min (bands at 16 k-points) on 16 vCPUs (Intel Xeon).", "Together these used 194 vCPU-hours."]}}